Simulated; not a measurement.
{"formula": "RbIn2PaBr8", "space_group": "P2/m", "property": "refractive index and optical absorption", "method": {"name": "r²SCAN+rVV10 by independent particles, moved to HSE06's gap, without excitons, local fields, phonons or spin–orbit coupling", "program": "dft", "known_error": "In our tests on 54 crystals with direct gaps over 1.2 eV, it missed the refractive index measured below the gap by 3% on average, while Abbe numbers were about a quarter too high, and absorption near the edge was often only half the measured."}, "notes": ["The onsets share the error of HSE06's gap. In our three tests on gaps that end in an empty f level, HSE06 without spin–orbit coupling lay 0 to 1.1 eV above the measured optical gap.", "Coordinates of k are in the reciprocal axes of the conventional cell.", "The remaining notes are on the crystal's structure and ground state.", "Few compounds of Pa have been made, so a missing competing phase is likelier than usual.", "Where empty 5f levels set the gap, that in r²SCAN+rVV10 can be far narrower than a hybrid functional's, and we haven't tested it against measurement.", "With spin–orbit coupling a gap in r²SCAN+rVV10 is usually too narrow, so it needn't be nearer the real one than the gap without."], "caution": "Some of these results are doubtful; see the notes after them.", "values": {"refractive_index_at_long_wavelengths": 2.06, "electronic_permittivity": 4.23, "refractive_index_at_589_nm": 1.98, "refractive_index_at_589_nm_by_polarisation": {"at 48° from c": 1.84, "along b": 2.14, "at 28° from a": 2.02}, "birefringence_at_long_wavelengths": 0.174, "birefringence_at_589_nm": 0.299, "abbe_number": null, "onset_of_direct_absorption_at_1_per_μm_eV": 1.9, "onset_above_band_gap_eV": 0.28, "onset_of_direct_absorption_at_10_per_μm_eV": 2.02, "direct_absorption_at_589_nm_per_μm": 11, "efficiency_of_an_ideal_solar_cell_0.5_μm_thick_by_direct_absorption_percent": 21.1}, "structure": {"cell": {"a": 6.276, "b": 9.851, "c": 7.766, "beta": 110.36}, "sites": [["Rb", "1a", 0, 0, 0], ["In", "2l", 0.5, 0.2224, 0.5], ["Pa", "1b", 0, 0.5, 0], ["Br", "2m", 0.5658, 0, 0.2684], ["Br", "2n", 0.4401, 0.5, 0.2131], ["Br", "4o", 0.0498, 0.3002, 0.7717]], "relaxed_in": "r²SCAN+rVV10", "starting_structure": "a calculated one from the Alexandria database"}, "ground_state": {"method": "r²SCAN+rVV10", "program": "dft", "energy_above_hull_meV_per_atom": 79, "magnetic_order": "none"}, "notes_on_the_results": {"notes": ["Every transition is moved up by 0.87 eV, which makes the least direct gap 1.65 eV, as in HSE06. The band gap in HSE06 is 1.62 eV, and without phonons nothing is absorbed between the two.", "The transition across r²SCAN+rVV10's least direct gap, at a point near k = (0.21, 0, −0.29), is forbidden or nearly so: its Kane energy 2|p|²/m is under 0.01 eV. The first transition at that point whose mean Kane energy is 1 eV or more lies 2.41 eV higher.", "Some polarisation reaches 1 per μm at 1.87 eV, and at 1.98 eV all of them do, a spread of 0.11 eV. The first polarisation lies nearly perpendicular to the bc plane and the last at 16° from a, 33° apart.", "Up to 9 eV, the mean ε₂, smoothed by 0.1 eV, has peaks of 2.1 at 2.4 eV, 3.6 at 4.3 eV and 5.9 at 6.6 eV.", "Light of 589 nm lies above the direct gap, so the index there is the real part of a complex one, which we haven't tested and which can change fast with the wavelength. The mean index doesn't rise from 656 nm to 486, where it is 2.42 and 1.85, so it has no Abbe number.", "Sunlight (AM1.5G) offers 24.9 mA/cm² above the band gap of 1.62 eV, of which a film 500 nm thick on a mirror, with no reflection at its front, absorbs 17.5. With only the radiative loss of a perfect absorber with that gap, a film's efficiency would be 21.1%. That is as uncertain as the absorption near the edge.", "The shift exceeds the gap that it corrects, so the strength of the absorption near the edge is uncertain. If p, d or f levels of Pa form a band edge, spin–orbit coupling mixes them, which can brighten a weak or forbidden transition, though not one that parity forbids, and can shrink the spread between polarisations. r²SCAN+rVV10 misplaces the f levels of Pa, so the transitions from or to them are unreliable.", "Spin–orbit coupling, which is left out, narrows the least direct gap by 0.20 eV, and may move the onsets by as much.", "The remaining notes are on the crystal's structure and ground state.", "The crystal's relaxation moved far from the starting structure.", "The crystal's strongest bonds, judged by their lengths, formed layers before its relaxation, and now form a three-dimensional network."]}, "run_times": {"this_property": ["HSE06 single point with band energies (12 atoms, 40 k-points, bands at 5 k-points): 2.0 min on 32 vCPUs (Intel Xeon).", "r²SCAN+rVV10 single point with independent-particle optics (12 atoms, 72 k-points, 36-point k-mesh for the optics, 140 bands, k·p interpolation between the k-points): 15 s on 16 vCPUs (AMD EPYC).", "r²SCAN+rVV10 single point with independent-particle optics (12 atoms, 72 k-points, 1 k-point for the optics, 33 empty bands): 19 s on 16 vCPUs (AMD EPYC).", "Together these used 73 vCPU-minutes."]}}